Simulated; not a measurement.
{"formula": "Tl2Pa3Se8", "space_group": "C2/m", "property": "magnetic ground state among collinear orders", "method": {"name": "r²SCAN+rVV10", "program": "dft", "known_error": "On compounds of Ce, Yb and the actinides in our tests, it told rightly whether a magnet has a net moment or is an antiferromagnet in 29 of 41, and gave moments to 30 of 43 that have no magnetic order. Its competing phases and elements may have used any of our builds. Put on one zero, their energies agreed within 0.13 meV per atom in nine of ten, but about one magnetic run in fifty ended in another state."}, "notes": ["The moments are spins alone, and a site's is that within a sphere whose radius is about 0.4 of its atom's shortest bond.", "A label such as Pa1 counts that element's sites, in the structure's order.", "The values with spin–orbit coupling rest on a further run, with no atom moved and the spins started along c. All the others leave it out.", "Few compounds of Pa have been made, so a missing competing phase is likelier than usual.", "A partly filled 5f shell has several states in r²SCAN, and a calculation can end in one that is up to 0.1 eV per atom above the lowest, with another gap and another ranking of the magnetic orders.", "The moments on protactinium are the spins alone, without the orbital moment, which opposes the spin and is usually as large or larger. The real moments on protactinium, and their order, may be quite different, or they may vanish.", "r²SCAN puts the filled 5f levels of protactinium too high and the empty ones too low, so the real gap may be much wider than r²SCAN's.", "The ground state's two gaps alone don't show whether spin–orbit coupling has inverted the bands."], "caution": "Some of these results are doubtful; see the notes after them.", "structure": {"cell": {"a": 15.334, "b": 8.303, "c": 7.247, "beta": 108.57}, "sites": [["Tl", "4i", 0.2663, 0, 0.8371], ["Pa", "2a", 0, 0, 0], ["Pa", "4h", 0, 0.2574, 0.5], ["Se", "4i", 0.1047, 0, 0.3976], ["Se", "4i", 0.3855, 0, 0.5406], ["Se", "8j", 0.1031, 0.2315, 0.8935]], "relaxed_in": "r²SCAN+rVV10", "starting_structure": "a calculated one from the Alexandria database"}, "values": {"magnetic_order": "ferromagnetic", "kind_of_order_is_decided_in_this_method": false, "net_moment_μB_per_formula_unit": 1.0, "magnetisation_T": 0.027, "site_moments_μB": {"Pa1": 0.04, "Pa2": 0.45}, "with_spin_orbit": {"sizes_of_spin_moments_μB": {"Pa": {"from": 0.08, "to": 0.34}}, "net_spin_moment_μB_per_formula_unit": 0.82}, "without_it_on_the_same_k_points": {"sizes_of_spin_moments_μB": {"Pa": {"from": 0.05, "to": 0.45}}, "net_spin_moment_μB_per_formula_unit": 1.0}, "list_of_orders": [{"order": "parallel spins", "energy_meV_per_magnetic_atom": 0}, {"order": "spins opposed in none of the Pa2–Pa2 pairs at 4.03 Å, none at 4.27 Å, none at 7.25 Å and all at 7.67 Å", "energy_meV_per_magnetic_atom": 0.1}, {"order": "spins opposed in none of the Pa2–Pa2 pairs at 4.03 Å, none at 4.27 Å, all at 7.25 Å and none at 7.67 Å", "energy_meV_per_magnetic_atom": 0.4}, {"order": "spins opposed in none of the Pa2–Pa2 pairs at 4.03 Å, none at 4.27 Å, all at 7.25 Å and all at 7.67 Å", "energy_meV_per_magnetic_atom": 0.6}, {"order": "spins opposed in all of the Pa2–Pa2 pairs at 4.03 Å, none at 4.27 Å, none at 7.25 Å and half at 7.67 Å", "energy_meV_per_magnetic_atom": 6.4}]}, "ground_state": {"method": "r²SCAN+rVV10", "program": "dft", "energy_above_hull_meV_per_atom": 72}, "notes_on_the_results": {"notes": ["By their coarse meshes of k-points, the list's energies can be several meV off.", "The magnetic order is undecided, since the lowest states are too close to rank with confidence. One of them has opposed spins and no net moment, and the values are for another.", "This is the lowest state found from 13 collinear starts. The list's distances and energies, per magnetic atom, are from rougher runs with fewer k-points, on the structure relaxed from parallel spins. With the two compared states relaxed and with the full k-points, the best other state lies 0.1 meV per magnetic atom higher. The list leaves out further states, from +7.0 up. The atoms that count as magnetic here are 2/3 of the Pa."]}}